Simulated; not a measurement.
{"series": "Capture at the levels of Pd_In in zinc-blende InP", "what_changes": "the charge", "about": "These values are gathered from the members' own records, and the series may have further members that aren't given here. A pair of members is compared in the methods that have both. The methods disagree on it if two put it in opposite orders, each by more than any stated margin, and it's otherwise too close to tell if one is within that margin. Signs are counted likewise. A percentage is null where the mean size is within the margin. Agreement between methods doesn't show that they're right.", "quantities": [{"quantity": "the level above the valence band, in eV", "methods_and_checks": ["DFT, in supercells of 120 to 224 sites, with the screened hybrid HSE06, r²SCAN with 1/ε∞ of exact exchange (DD-r²SCAN), the middle-range hybrid HISS and plain r²SCAN. Each has its own band edges and its own curves, along the line between the two charges' minima. A small v is a vacancy. HSE06's levels passed their lab check, missing 55 measured ones, mostly in Si, Ge and GaN, by 0.13 eV on average (10% of the gap), while HISS's and r²SCAN's failed it. HSE06's differences within a host missed by 0.14 eV, nearly their own mean size, its only three in oxides were about 0.4 eV too shallow, and no gate oxide or silicon nitride was checked."], "members": [{"member": "(+1/0)", "note": "Its own record has further notes.", "HSE06": 0.11, "DD-r²SCAN": 0.17, "HISS": 0.08, "r²SCAN": 0.08}, {"member": "(0/-1)", "note": "Its own record has further notes.", "HSE06": 0.68, "DD-r²SCAN": 0.74, "HISS": 0.77, "r²SCAN": 0.54}, {"member": "(-1/-2)", "note": "Its own record has further notes. It's outside the gap in r²SCAN.", "HSE06": 1.24, "DD-r²SCAN": 1.3, "HISS": 1.41, "r²SCAN": 1.04}], "agreement": {"margin": 0.03, "all methods": {"on_each_member's_sign": {"agree": 3, "disagree": 0}, "on_each_pair's_order": {"agree": 3, "disagree": 0}}, "DD-r²SCAN against HSE06": {"on_each_member's_sign": {"agree": 3, "disagree": 0}, "on_each_pair's_order": {"agree": 3, "disagree": 0}, "mean_difference": 0.06, "mean_absolute_difference_as_percent_of_the_mean_size": 8.9, "mean_absolute_difference_in_changes_between_members_as_percent_of_their_mean_size": 0.0}, "HISS against HSE06": {"on_each_member's_sign": {"agree": 3, "disagree": 0}, "on_each_pair's_order": {"agree": 3, "disagree": 0}, "mean_difference": 0.0767, "mean_absolute_difference_as_percent_of_the_mean_size": 14.3, "mean_absolute_difference_in_changes_between_members_as_percent_of_their_mean_size": 17.7}, "r²SCAN against HSE06": {"on_each_member's_sign": {"agree": 3, "disagree": 0}, "on_each_pair's_order": {"agree": 3, "disagree": 0}, "mean_difference": -0.123, "mean_absolute_difference_as_percent_of_the_mean_size": 18.2, "mean_absolute_difference_in_changes_between_members_as_percent_of_their_mean_size": 15.0}}}, {"quantity": "the mean of the two charges' relaxation energies, in eV", "methods_and_checks": ["DFT, in supercells of 120 to 224 sites, with the screened hybrid HSE06, r²SCAN with 1/ε∞ of exact exchange (DD-r²SCAN), the middle-range hybrid HISS and plain r²SCAN. Each has its own band edges and its own curves, along the line between the two charges' minima. A small v is a vacancy. These missed their lab check: 20 in HSE06, mostly in GaN, were too large by 0.17 eV on average (53% of their mean), as an offset and not a factor, though changes within a host were good to 28%."], "members": [{"member": "(+1/0)", "note": "Its own record has further notes. HISS's rests on an extended curve.", "HSE06": 0.11, "DD-r²SCAN": 0.1, "HISS": 0.15, "r²SCAN": 0.07}, {"member": "(0/-1)", "note": "Its own record has further notes.", "HSE06": 0.17, "DD-r²SCAN": 0.16, "HISS": 0.19, "r²SCAN": 0.14}, {"member": "(-1/-2)", "note": "Its own record has further notes.", "HSE06": 0.17, "DD-r²SCAN": 0.17, "HISS": 0.18, "r²SCAN": 0.15}], "agreement": {"margin": 0.03, "all methods": {"on_each_member's_sign": {"agree": 3, "disagree": 0}, "on_each_pair's_order": {"disagree": 0}}, "DD-r²SCAN against HSE06": {"on_each_member's_sign": {"agree": 3, "disagree": 0}, "on_each_pair's_order": {"disagree": 0}, "mean_difference": -0.00667, "mean_absolute_difference_as_percent_of_the_mean_size": 4.4, "mean_absolute_difference_in_changes_between_members_as_percent_of_their_mean_size": 16.7}, "HISS against HSE06": {"on_each_member's_sign": {"agree": 3, "disagree": 0}, "on_each_pair's_order": {"disagree": 0}, "mean_difference": 0.0233, "mean_absolute_difference_as_percent_of_the_mean_size": 15.6, "mean_absolute_difference_in_changes_between_members_as_percent_of_their_mean_size": 50.0}, "r²SCAN against HSE06": {"on_each_member's_sign": {"agree": 3, "disagree": 0}, "on_each_pair's_order": {"disagree": 0}, "mean_difference": -0.03, "mean_absolute_difference_as_percent_of_the_mean_size": 20.0, "mean_absolute_difference_in_changes_between_members_as_percent_of_their_mean_size": 33.3}}}, {"quantity": "the classical barrier to capturing an electron, in eV, where the level is in the gap and the curves give one under 2.5", "methods_and_checks": ["DFT, in supercells of 120 to 224 sites, with the screened hybrid HSE06, r²SCAN with 1/ε∞ of exact exchange (DD-r²SCAN), the middle-range hybrid HISS and plain r²SCAN. Each has its own band edges and its own curves, along the line between the two charges' minima. A small v is a vacancy. These missed their lab check: half of 16 in HSE06 were 0.12 to 2.3 eV where the measured activation energy is under 0.09, so a high one doesn't show that the real capture is slow."], "members": [{"member": "(+1/0)", "note": "Its own record has further notes. DD-r²SCAN's and HISS's rest on an extended curve."}, {"member": "(0/-1)", "note": "Its own record has further notes. HSE06's, DD-r²SCAN's, HISS's and r²SCAN's rest on an extended curve."}, {"member": "(-1/-2)", "note": "Its own record has further notes. DD-r²SCAN's and HISS's rest on an extended curve.", "HSE06": 0.0, "DD-r²SCAN": 0.0, "HISS": 0.03}]}, {"quantity": "the classical barrier to capturing a hole, in eV, where the level is in the gap and the curves give one under 2.5", "methods_and_checks": ["DFT, in supercells of 120 to 224 sites, with the screened hybrid HSE06, r²SCAN with 1/ε∞ of exact exchange (DD-r²SCAN), the middle-range hybrid HISS and plain r²SCAN. Each has its own band edges and its own curves, along the line between the two charges' minima. A small v is a vacancy. These missed their lab check: half of 16 in HSE06 were 0.12 to 2.3 eV where the measured activation energy is under 0.09, so a high one doesn't show that the real capture is slow."], "members": [{"member": "(+1/0)", "note": "Its own record has further notes. HSE06's, DD-r²SCAN's, HISS's and r²SCAN's rest on an extended curve.", "HSE06": 0.0, "DD-r²SCAN": 0.02, "HISS": 0.01, "r²SCAN": 0.0}, {"member": "(0/-1)", "note": "Its own record has further notes. r²SCAN's rests on an extended curve."}, {"member": "(-1/-2)", "note": "Its own record has further notes. HSE06's, DD-r²SCAN's and HISS's rest on an extended curve."}]}]}